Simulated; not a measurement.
{"formula": "Cu3NbTe3Se", "space_group": "R3m", "property": "surface energy and band edges", "of": {"face": "(0 0 0 1)", "terminations": ["Nb, with Te3Se at 0.90 Å beneath it as cut", "3 Cu, with Te3Se at 0.79 Å beneath it as cut"]}, "method": {"name": "r²SCAN+rVV10 on a slab, with HSE06 for the band edges that are marked so", "program": "dft", "known_error": "We haven't tested such a face's values against measurement."}, "notes": ["The surface stress is rough: in our test on one face of a metal, it went from 0.8 to 1.9 N/m with the mesh and the thickness.", "The slab's two sides differ, so its energy and stress are their means, and any pair of numbers is in the order of the terminations.", "The slab is bare and stoichiometric. A learned potential (PET-OMat) chose its cut and starting positions, from which r²SCAN+rVV10 relaxed it, with its middle held. A reconstruction may have been missed.", "The values leave out spin–orbit coupling.", "The remaining notes are on the crystal's structure and ground state.", "r²SCAN+rVV10 puts Cu's and Ag's filled d levels too high, so such a compound's gap is typically 0.6 to 1.1 eV too narrow, and can close."], "caution": "Some of these results are doubtful; see the notes after them.", "values": {"mean_surface_energy_J_per_m2": 0.77, "ionisation_energy_eV": null, "electron_affinity_eV": null, "mean_tensile_surface_stress_averaged_over_directions_N_per_m": 0.2, "outer_atoms_move_out_from_slab_middle_A": [{"Nb": 0.01}, {"Cu": -0.5}]}, "structure": {"cell": {"a": 8.211, "c": 10.215}, "sites": [["Cu", "9b", 0.1641, 0.8359, 0], ["Nb", "3a", 0, 0, 0.1675], ["Te", "9b", 0.1757, 0.8243, 0.2538], ["Se", "3a", 0, 0, 0.9278]], "relaxed_in": "r²SCAN+rVV10", "starting_structure": "a calculated one from the Open Quantum Materials Database", "slab": {"atoms": 40, "thickness_A": 17.0, "surface_cell": {"a": 8.21, "b": 8.21, "gamma": 120.0}}}, "ground_state": {"method": "r²SCAN+rVV10", "program": "dft", "energy_above_hull_meV_per_atom": 2, "magnetic_order": "none"}, "notes_on_the_results": {"notes": ["Once relaxed, the slab seems to have an electric field inside, which tilts its levels from one face to the other. So its levels are unreliable, and aren't given as values.", "The slab has next to no gap, because its faces have states of their own or charge passes between them. Moments or a larger reconstruction could open a gap and lower the energy.", "The cut breaks 5.1 Cu–Te (2.60 Å) and 1.7 Nb–Se (2.45 Å) bonds per nm², besides 5.1 Cu–Nb (2.89 Å) contacts, for the two new faces together."]}, "run_times": {"this_property": ["The learned potential PET-OMat, first guess at the structure, which DFT may not use (8 atoms): 10 s on 4 vCPUs (AMD EPYC).", "The learned potential PET-OMat, screening and relaxations of candidate slabs, 3 runs (at most 128 atoms): from 44 s (1 face) to 4.8 min (12 faces) on 16 vCPUs (AMD EPYC), summing to 6.8 min.", "r²SCAN+rVV10 single point, 15 runs: from 14 s (48 atoms, 4 k-points, cell with vacuum) to 3.4 min (32 atoms, 100 k-points, cell with vacuum) on 16 vCPUs, summing to 16 min.", "r²SCAN+rVV10 single point, 6 runs: from 18 s (8 atoms, 72 k-points) to 46 s (24 atoms, 9 k-points, cell with vacuum) on 4 vCPUs (Intel Xeon), summing to 3.1 min.", "r²SCAN+rVV10 relaxation in a fixed cell, 7 runs (cell with vacuum): from 22 s (24 atoms, 4 k-points, 5 steps) to 2.5 min (64 atoms, 4 k-points, 6 steps) on 16 vCPUs (Intel Xeon), summing to 6.8 min.", "r²SCAN+rVV10 single point with band energies, 3 runs (cell with vacuum): from 57 s (40 atoms, 12 k-points, bands at 29 k-points) to 6.1 min (64 atoms, 16 k-points, bands at 16 k-points) on 16 vCPUs, summing to 8.3 min.", "r²SCAN+rVV10 single point with band energies, 2 runs (8 atoms, bands at 1 k-point): 10 s (32 k-points) and 16 s (108 k-points) on 4 vCPUs (Intel Xeon).", "HSE06 single point with band energies (8 atoms, 108 k-points, bands at 3 k-points): 56 s on 16 vCPUs (AMD EPYC).", "HSE06 single point, 3 runs (cell with vacuum): from 2.1 min (24 atoms, 9 k-points) to 3.5 min (48 atoms, 4 k-points) on 16 vCPUs (Intel Xeon), summing to 8.1 min.", "Together these used 13 vCPU-hours.", "These runs were for 4 cuts of its faces together."]}}